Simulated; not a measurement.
{"formula": "C6H15AgF6N3P", "space_group": "P-1", "property": "effective masses", "method": {"name": "r²SCAN+rVV10 without spin–orbit coupling or phonons, as the bare bands' conductivity masses, averaged over each edge's carriers at 300 K", "program": "The DFT code and BoltzTraP2 26.3.1", "known_error": "In our tests against HSE06 with spin–orbit coupling, r²SCAN's mean masses were 8% off for the electrons of 12 semiconductors and 13% off for the holes of nine, which were mostly too light."}, "notes": ["A carrier's mass is the harmonic mean over directions.", "The distance to the next band is the least at one k-point, among the states within 0.1 eV of the edge.", "Values are capped at 50 mₑ. A heavier mass is only rough, and the interpolation's noise can make it far too light.", "The remaining notes are on the crystal's structure and ground state.", "r²SCAN+rVV10 puts Cu's and Ag's filled d levels too high, so such a compound's gap is typically 0.6 to 1.1 eV too narrow, and can close."], "structure": {"cell": {"a": 6.573, "b": 9.038, "c": 9.831, "alpha": 105.82, "beta": 100.1, "gamma": 97.55}, "sites": [["Ag", "2i", 0.1576, 0.2556, 0.3356], ["C", "2i", 0.2511, 0.5939, 0.6171], ["C", "2i", 0.3449, 0.7671, 0.6869], ["C", "2i", 0.3981, 0.4888, 0.657], ["C", "2i", 0.4155, 0.8051, 0.8504], ["C", "2i", 0.4474, 0.3031, 0.1012], ["C", "2i", 0.4548, 0.5249, 0.8215], ["P", "2i", 0.1744, 0.8166, 0.2223], ["N", "2i", 0.1848, 0.86, 0.6542], ["N", "2i", 0.2306, 0.2689, 0.1246], ["N", "2i", 0.2987, 0.3235, 0.5813], ["H", "2i", 0.1059, 0.5686, 0.6552], ["H", "2i", 0.1469, 0.3435, 0.0894], ["H", "2i", 0.1593, 0.1609, 0.0566], ["H", "2i", 0.1745, 0.8657, 0.5515], ["H", "2i", 0.2054, 0.5671, 0.4993], ["H", "2i", 0.1781, 0.2949, 0.6274], ["H", "2i", 0.2316, 0.9726, 0.7194], ["H", "2i", 0.2747, 0.7951, 0.8952], ["H", "2i", 0.3107, 0.4972, 0.8588], ["H", "2i", 0.4028, 0.2543, 0.6022], ["H", "2i", 0.4361, 0.282, -0.0153], ["H", "2i", 0.4384, 0.5494, 0.1479], ["H", "2i", 0.4821, 0.7963, 0.6423], ["H", "2i", 0.4577, 0.4892, 0.3816], ["H", "2i", 0.4987, 0.9267, 0.8959], ["F", "2i", 0.0779, 0.2112, 0.7902], ["F", "2i", 0.1428, 0.6708, 0.0775], ["F", "2i", 0.1508, 0.9345, 0.1253], ["F", "2i", 0.1958, 0.6983, 0.3199], ["F", "2i", 0.2054, 0.961, 0.3691], ["F", "2i", 0.4258, 0.8462, 0.2355]], "relaxed_in": "r²SCAN+rVV10", "starting_structure": "a measured one from the Crystallography Open Database"}, "values": {"electron_mass_mₑ": 1.7, "electron_masses_by_direction_mₑ": {"at 6° from [101]": 1.1, "at 4° from the normal to the ac plane": 1.7, "at 22° from a": 3.5}, "electron_density_of_states_mass_mₑ": 1.8, "effective_density_of_conduction_states_at_300_K_per_cm3": 6e+19, "conduction_bottom_at": "Γ", "distance_to_the_next_conduction_band_eV": 0.54, "hole_mass_mₑ": 2.7, "hole_masses_by_direction_mₑ": {"along a": 0.92, "at 14° from b": "over 50", "at 12° from the normal to the ab plane": "over 50"}, "hole_density_of_states_mass_mₑ": 6.5, "effective_density_of_valence_states_at_300_K_per_cm3": 4.1e+20, "valence_top_at": "Γ", "distance_to_the_next_valence_band_eV": 0.09}, "ground_state": {"method": "r²SCAN+rVV10", "program": "dft", "energy_above_hull_meV_per_atom": 100, "magnetic_order": "none"}, "notes_on_the_results": {"notes": ["Holes, whose edge lies at Γ: 0.92 mₑ along a, 120 at 14° from b and 150 at 12° from the normal to the ab plane, with a harmonic mean of 2.71. Their density-of-states mass, with all bands and valleys, is 6.47 mₑ. At the edge's own wavevector, the next band lies 0.11 eV lower. Among the states within 0.1 eV of the edge, that vertical distance falls to about 0.09 eV.", "The remaining notes are on the crystal's structure and ground state.", "Its volume ends 6% smaller than in the measured structure from which it began. The calculation leaves out thermal and zero-point expansion."]}, "run_times": {"this_property": ["r²SCAN+rVV10 single point with band energies, 7 runs (64 atoms, 24 k-points): from 10 s (bands at 1 k-point) to 57 s (bands at 320 k-points) on 16 vCPUs (AMD EPYC), summing to 4.0 min.", "BoltzTraP2, band interpolation and Boltzmann transport (64 atoms, 4 bands, 593 irreducible k-points): 30 s on 4 vCPUs (AMD EPYC).", "Together these used 66 vCPU-minutes."]}}